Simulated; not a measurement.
{"formula": "Sr3MgOs2O9", "space_group": "P-3m1", "property": "magnetic ordering temperature, exchange couplings and magnons", "method": {"name": "r²SCAN linear response, with a classical Monte Carlo", "program": "The DFT code and UppASD 6.0.2", "known_error": "On insulators it came within a fifth of the measured ordering temperature for 10 of 16 in our first test, but within a quarter for only 3 of 11 in a second, where it gave 0.5 to 5 times the measured one."}, "notes": ["The spins are turned slightly, with all the electrons free to relax, and the energy is mapped on E = −Σ J e·e over pairs of unit vectors, so a positive J favours parallel spins.", "The magnons are from linear spin-wave theory without anisotropy.", "The response is on a k-mesh of 135 points, with 162 empty bands and a smearing of 0.05 eV.", "Moments on 4d and 5d elements, here Os, often shrink when they're turned far, which this model leaves out. Of the insulators on which we first tested this response against measurement, only one had such spins.", "The Curie–Weiss temperature is much rougher than an ordering temperature, and can have the wrong sign where couplings compete.", "A coupling's neighbours are the number of such pairs that an atom of its first site has, on average.", "With the same couplings, quantum spins S would have mean-field and Curie–Weiss temperatures (S + 1)/S times as large as these classical ones.", "An element's sites are numbered as they come in the structure.", "The values leave out spin–orbit coupling.", "The remaining notes are on the crystal's structure and ground state.", "With spin–orbit coupling a gap in r²SCAN is usually too narrow, so it needn't be nearer the real one than the gap without.", "The magnetic orders were compared without spin–orbit coupling, which is strong on Os, and can change which is lowest.", "r²SCAN can choose the wrong magnetic order, or give one to a crystal that really has none."], "caution": "The crystal's structure or ground state is in some doubt; see the notes after the results.", "values": {"neel_temperature_K": 489, "mean_field_temperature_K": 861, "curie_weiss_temperature_K": -1120, "model_keeps_the_order": true, "magnon_bandwidth_meV": 175, "fastest_magnon_speed_km_per_s": 70, "mean_spins_with_what_they_induce_μB": {"Os": 2.41}, "chief_couplings": [{"pair": "Os–Os", "distance_Å": 3.96, "neighbours": 3, "spins": "opposed", "J_meV": -75.2}, {"pair": "Os–Os", "distance_Å": 5.58, "neighbours": 3, "spins": "opposed", "J_meV": -8.5}, {"pair": "Os–Os", "distance_Å": 5.58, "neighbours": 6, "spins": "parallel", "J_meV": -5.9}, {"pair": "Os–Os", "distance_Å": 6.84, "neighbours": 2, "spins": "parallel", "J_meV": -1.5}, {"pair": "Os–Os", "distance_Å": 6.84, "neighbours": 3, "spins": "opposed", "J_meV": -0.7}]}, "structure": {"cell": {"a": 5.582, "c": 6.839}, "sites": [["Sr", "1a", 0, 0, 0], ["Sr", "2d", "1/3", "2/3", 0.345], ["Mg", "1b", 0, 0, 0.5], ["Os", "2d", "1/3", "2/3", 0.8322], ["O", "3e", 0.5, 0, 0], ["O", "6i", 0.1712, 0.8288, 0.6726]], "relaxed_in": "r²SCAN", "starting_structure": "a calculated one from the Alexandria database"}, "ground_state": {"method": "r²SCAN", "program": "dft", "energy_above_hull_meV_per_atom": 0, "magnetic_order": "antiferromagnetic"}, "notes_on_the_results": {"notes": ["In this calculation it is an insulator. The moment on O2 (0.14 μB) counts as induced, and not as a spin.", "All of one atom's couplings add up to: Os +222 meV. In such a sum each counts as positive where it favours this order. The model fades them out between 7 and 14 Å, and each sum is of the faded ones, though the chief couplings are given whole. In the model, parallel spins lie 256 meV per spin above this order, with the structure held.", "In the model this order is stable against every small turn, so no spiral, canting or other order lies lower.", "The remaining notes are on the crystal's structure and ground state.", "Without a U, the gap in r²SCAN of a compound with moments on an open d shell can be several times too narrow."]}, "run_times": {"this_property": ["r²SCAN single point (15 atoms, 100 k-points, spin-polarised, light settings): 32 s on 4 vCPUs (Intel Xeon).", "r²SCAN single point with exchange couplings (15 atoms, 135 k-points, spin-polarised): 85 s on 16 vCPUs (AMD EPYC).", "UppASD, classical Heisenberg Monte Carlo temperature scan with the model's ground state and spin waves (2 spins and 118 couplings per cell, supercells of some thousands of spins): 22 s on 16 vCPUs (AMD EPYC).", "Together these used 31 vCPU-minutes."]}}